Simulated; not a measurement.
{"formula": "C8H16N4O5", "space_group": "P2_1", "property": "orbital make-up of the electronic states", "method": {"name": "r²SCAN+rVV10, with Löwdin's projections of the states", "program": "our DFT code", "known_error": "In our tests on 61 crystals, our DFT code and VASP agreed within 0.05 eV on a centre and 1 point on a share nine times in ten, but another choice of orbitals often changes a share by 10 to 60% of itself, and typically moves a centre by 0.1 eV, or by 0.3 for an early metal's d and 0.7 for a metal's p."}, "notes": ["Our DFT code projects the states on free atoms' orbitals, made orthogonal by Löwdin's method, and our own script averages over energy, so counts and shares are approximate.", "A shell's centre is the mean energy of the middle 80% of its filled states, over all its element's atoms, and its marks are the means around their 10% and 90% points. Its count includes its share of the bonds, so a formally empty shell has one too.", "What a shell has below the lowest energy that is counted, as in the 2s bands of N, O and F, is left out, so its count can be short.", "Energies are from the valence-band top, and states are counted down to −12 eV. A shell may have gaps between its marks, so its centre is a mean and needn't be a level. Weight in a distant band can pull a mark far out, and the centre too.", "The shares of the highest filled and the lowest empty state are means over any states that are degenerate with them. Those within 0.3 eV can differ, since a flatter band nearby can outweigh that state.", "The rest of the states lies in shells that aren't named, such as most elements' outer s, or in no orbital, as between the atoms.", "The remaining notes are on the crystal's structure and ground state.", "In a crystal of molecules, the gap in r²SCAN+rVV10 was typically 35 to 45% narrower than by G₀W₀ in our tests."], "values": {"filled_shells": {"C 2p": {"electrons_per_atom": 2.5, "centre_eV": -5.57, "lower_mark_eV": -9.5, "upper_mark_eV": -1.2}, "H 1s": {"electrons_per_atom": 0.5, "centre_eV": -6.68, "lower_mark_eV": -10.0, "upper_mark_eV": -3.8}, "O 2p": {"electrons_per_atom": 4.8, "centre_eV": -3.67, "lower_mark_eV": -7.7, "upper_mark_eV": -1.1}, "N 2p": {"electrons_per_atom": 3.7, "centre_eV": -5.75, "lower_mark_eV": -10.0, "upper_mark_eV": -1.5}}, "shares_within_0.3_eV_of_the_valence_band_top_percent": {"C 2p": 84, "N 2p": 7, "O 2p": 6, "H 1s": 1, "the rest": 1}, "shares_within_0.3_eV_of_the_conduction_band_bottom_percent": {"C 2p": 50, "O 2p": 21, "N 2p": 11, "H 1s": 8, "the rest": 9}, "shares_of_the_highest_filled_state_percent": {"C 2p": 89, "N 2p": 5, "O 2p": 3, "H 1s": 1, "the rest": 1}, "shares_of_the_lowest_empty_state_percent": {"C 2p": 52, "O 2p": 19, "N 2p": 11, "H 1s": 9, "the rest": 9}}, "structure": {"cell": {"a": 5.972, "b": 7.171, "c": 12.685, "beta": 100.52}, "sites": [["C", "2a", 0.0224, 0, 0.3401], ["C", "2a", 0.0662, 0.3351, 0.7339], ["C", "2a", 0.1593, 0.574, 0.2167], ["C", "2a", 0.2032, 0.9204, 0.5383], ["C", "2a", 0.205, 0.9465, 0.4311], ["C", "2a", 0.2791, 0.3926, 0.8151], ["C", "2a", 0.3659, 0.5276, 0.1678], ["C", "2a", 0.4534, 0.3686, 0.483], ["H", "2a", 0.0571, 0.6723, 0.9569], ["H", "2a", 0.0651, 0.937, 0.5818], ["H", "2a", 0.0806, 0.1111, 0.2921], ["H", "2a", 0.1208, 0.5583, 0.6283], ["H", "2a", 0.1216, 0.2238, 0.6852], ["H", "2a", 0.1421, 0.2283, 0.9868], ["H", "2a", 0.2213, 0.8466, 0.189], ["H", "2a", 0.2087, 0.9408, 0.9892], ["H", "2a", 0.275, 0.3332, 0.4696], ["H", "2a", 0.3275, 0.549, 0.0813], ["H", "2a", 0.3127, 0.2422, 0.1601], ["H", "2a", 0.4463, 0.848, 0.019], ["H", "2a", 0.4252, 0.8099, 0.8481], ["H", "2a", 0.4899, 0.9255, 0.3498], ["H", "2a", 0.5066, 0.6189, 0.2009], ["H", "2a", 0.4939, 0.3209, 0.2751], ["O", "2a", 0.0471, 0.4522, 0.2514], ["O", "2a", 0.1012, 0.1413, 0.0406], ["O", "2a", 0.2818, 0.3689, 0.9135], ["O", "2a", 0.2968, 0.8333, 0.9713], ["O", "2a", 0.4437, 0.4551, 0.7766], ["N", "2a", 0.113, 0.7578, 0.2171], ["N", "2a", 0.4172, 0.8712, 0.591], ["N", "2a", 0.4259, 0.912, 0.4197], ["N", "2a", 0.4402, 0.3345, 0.1909]], "relaxed_in": "r²SCAN+rVV10", "starting_structure": "a measured one from the Crystallography Open Database"}, "ground_state": {"method": "r²SCAN+rVV10", "program": "our DFT code", "energy_above_hull_meV_per_atom": 121, "magnetic_order": "none"}, "run_times": {"this_property": ["Our DFT code, r²SCAN+rVV10 single point with density of states (66 atoms, 60 k-points, 400-point k-mesh for the density of states): 5.7 min on 16 vCPUs (Intel Xeon)."]}}